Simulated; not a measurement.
{"formula": "CuInAl4Se8", "space_group": "C2", "property": "band gap under pressure", "method": {"name": "r²SCAN, from cells of slightly less and more volume with the shape and atoms relaxed, at 0 K", "program": "dft", "known_error": "In our tests of r²SCAN on nine mostly stiff crystals without moments, the gap's dE/d ln V was on average 1.0 eV from the measured one and its dE/dP 7 meV per GPa, though a soft crystal's error per GPa can be many times that."}, "notes": ["The remaining notes are on the crystal's structure and ground state.", "r²SCAN puts Cu's and Ag's filled d levels too high, so such a compound's gap is typically 0.6 to 1.1 eV too narrow, and can close."], "values": {"gap_slope_with_pressure_meV_per_GPa": 79.4, "gap_slope_with_log_volume_eV": -3.34, "least_direct_gap_slope_with_log_volume_eV": -3.34, "hydrostatic_bulk_modulus_GPa": 42.1}, "structure": {"cell": {"a": 7.99, "b": 10.883, "c": 7.978, "beta": 90.19}, "sites": [["Cu", "2a", 0, 0, 0], ["In", "2b", 0, 0.5038, 0.5], ["Al", "2a", 0, 0.5122, 0], ["Al", "2b", 0, 0.9911, 0.5], ["Al", "4c", 0.2408, 0.7522, 0.2392], ["Se", "4c", 0.0049, 0.3655, 0.233], ["Se", "4c", 0.0053, 0.8722, 0.7486], ["Se", "4c", 0.2315, 0.139, 0.4965], ["Se", "4c", 0.2495, 0.6289, 0.9953]], "relaxed_in": "r²SCAN", "starting_structure": "a guess, made by putting other elements into another crystal's structure, and relaxing or resizing it with learned potentials"}, "ground_state": {"method": "r²SCAN", "program": "dft", "energy_above_hull_meV_per_atom": 0, "band_gap_eV": 0.96, "magnetic_order": "none"}, "notes_on_the_results": {"notes": ["With 2% less and more volume (steps of 0.02 in ln V), and the shape and atoms relaxed, the pressure changes by +0.88 and −0.80 GPa, which is a bulk modulus of 42.1 GPa. Each 1% of volume changes a by 0.36%, b by 0.28% and c by 0.36%, and the angles too.", "The r²SCAN gap changes by +64 meV when squeezed and by −69 meV when stretched, so dE/d ln V is −3.34 eV and dE/dP is 79.4 meV per GPa.", "The gap stays direct, so the least direct gap has nearly the same slope."]}, "run_times": {"this_property": ["r²SCAN relaxation in a fixed cell, 9 runs (14 atoms, 128 k-points): from 18 s (1 step) to 67 s (5 steps) on 16 vCPUs (AMD EPYC), summing to 6.0 min.", "r²SCAN single point with band energies, 3 runs (14 atoms, bands at 43 k-points): from 12 s to 16 s (both of those: 60 k-points) on 16 vCPUs (AMD EPYC), summing to 41 s.", "Together these used 1.8 vCPU-hours."]}}